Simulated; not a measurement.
{"formula": "CsAg5Te3", "space_group": "P4_2/mnm", "property": "the band gap in LAK, TASK, mTASK or HLE17, semilocal stand-ins for a hybrid", "method": {"name": "a meta-GGA made for gaps, starting from the crystal as relaxed in r²SCAN+rVV10", "program": "VASP 6.6.1", "settings": {"functional": "mTASK"}, "run_in": "mTASK", "in_general": "Each meta-GGA is self-consistent on the ground state's structure and magnetic order, without spin–orbit coupling. Against measured gaps, our mean signed errors for s–p semiconductors and for insulators over 4.5 eV were: TASK +0.1 and −0.5 eV, mTASK +0.4 and +0.5, LAK −0.2 and −2.4, HLE17 −0.3 and −1.7, and r²SCAN −0.6 and −2.5. All were low for oxides with empty d shells, and TASK averaged −0.7 in oxides and fluorides. VASP gives the levels, and our own scripts find the band edges. Any check in GPAW calls Libxc through a wrapper of our own for LAK and HLE17, and makes some of its PAW files afresh."}, "structure": {"cell": {"a": 14.619, "c": 4.547}, "sites": [["Cs", "4f", 0.1114, 0.1114, 0], ["Ag", "4g", 0.1802, 0.8198, 0], ["Ag", "8i", 0.0143, 0.3977, 0], ["Ag", "8i", 0.211, 0.415, 0], ["Te", "4f", 0.3998, 0.3998, 0], ["Te", "8i", 0.1765, 0.6146, 0]], "relaxed_in": "r²SCAN+rVV10", "starting_structure": "a measured one from the Crystallography Open Database"}, "values": {"band_gap_in_mTASK_in_eV": 0.58, "excess_of_the_least_direct_gap_over_the_band_gap_in_mTASK_in_eV": 0}, "notes_on_the_results": {"notes": ["Band gap in mTASK, by VASP, on the structure that r²SCAN+rVV10 gave: 0.58 eV, direct, at Γ.", "Band gap in r²SCAN+rVV10 itself, by our DFT code in the ground state: 0.17 eV, direct, at Γ."]}, "run_times": {"this_calculation": ["VASP, mTASK ground state and band-edge search (36 atoms, 20 k-points): 68 min on 16 vCPUs (Intel Xeon)."]}}